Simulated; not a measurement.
{"what": "the F 1s, Hf 4f and O 1s XPS lines at a defect", "defect": "a vacancy of O", "passivant": "2 F", "place": "0.3 Å into the orthorhombic Hf₀.₅Zr₀.₅O₂ from interface 1, orthorhombic Hf₀.₅Zr₀.₅O₂(100) under amorphous SiO₂", "stack": "orthorhombic Hf₀.₅Zr₀.₅O₂(100) on amorphous SiO₂", "series": ["XPS lines: the passivants of one O vacancy (at O233, a vacancy of O) in a stack of orthorhombic Hf₀.₅Zr₀.₅O₂(100) on amorphous SiO₂, by the passivant"], "model": "The clean cell has 261 atoms and is 11.3 × 11.3 Å in the plane. It repeats 13 Å of orthorhombic Hf₀.₅Zr₀.₅O₂ and 13 Å of amorphous SiO₂, with no vacuum. The periodic stack has 13 Å of orthorhombic Hf₀.₅Zr₀.₅O₂(100), at its own lattice, and 13 Å of amorphous SiO₂, with two abrupt interfaces and no hydrogen. The crystal's longest axis is normal to the interfaces, so it is polarised along them, and not across them. The glass was melted and quenched between the crystal's faces, with springs to keep the crystal whole, on the learned potential NEP89, and then annealed on the learned potential PET-MAD, while a restraint kept the layers from polarising along the normal. This one was chosen from 8 that r²SCAN relaxed, by their energies, gaps, built-in fields and odd coordinations. It was made with Hf, of which Zr then replaced half, in an ordered pattern. r²SCAN aged it by keeping whichever of 252 local disturbances lowered it, and relaxed its atoms and its period. It is one model of many possible local structures.", "method": "XPS binding energies by ΔSCF in VASP 6.6.1, with plane waves to 420 eV and PAW potentials, in the screened hybrid HSE06, the meta-GGA r²SCAN and the GGA PBEsol, each self-consistent. A binding energy is the total energy with one core electron taken from one atom, less the ground state's, with the atoms held. The valence electrons relax about the hole. The hole is spherical and has no spin, and the other core electrons are frozen, so there are no multiplets, spin–orbit splittings, satellites or widths. The structures were relaxed beforehand in our DFT code's HSE06. The runs have the one k-point (¼, ¼, ¼). The electron leaves the cell, and the hole's periodic images are removed by this study's own solution of Komsa and Pasquarello's model, with the layers' calculated optical permittivities. That leaves a lone hole at its nearest interface, with the thick layer on each side going on for ever, and with any layer of under 8.5 Å between them as it is. No layer has free carriers. The defect has the lowest form that a search found near its site, from starts that were built by rule or proposed by learned potentials. It's named as it was built, and its bonds show what it became. Only a few of the added and near atoms have a hole. Most near ones were picked for a bond to an added atom or for the largest change of their potential in our DFT code, so they aren't typical. Each charge has the spin that a search for lower electronic states found in our DFT code, and keeps it with the hole. Of the charges that stayed at the defect, those given are up to three that HSE06 has lowest as the Fermi level crosses the gap of orthorhombic Hf₀.₅Zr₀.₅O₂, with the one at its top, and the neutral one of a bare O vacancy. None under −4 was tried, and those over +4 only for some impurities and added protons. The defect's own images are removed by that model too, with static permittivities, and its cell is lined up with the clean stack at the far atoms. The PAW files are F, Hf_sv_GW, O, Si_GW and Zr_sv. VASP's warning from BRMIX comes once, as a charged cell's run starts from neutral atoms' densities, and is harmless there. Where mixing didn't settle, a run went on by direct minimisation, and any error from FEXCP is that first try's.", "known_errors": "Against measurements, this study's HSE06 values (r²SCAN's at metals) were off on average by 0.32 eV (28.4%) in 55 shifts of atoms at interfaces or defects (with the right sign in 50 of the 51 of 0.3 eV or more), 0.33 eV (12.1%) in 16 shifts between layers (with the right sign in 16 of the 16 of 0.3 eV or more) and 0.42 eV (42% of a typical shift of 1 eV) in 38 lines counted from another element's or from a metal's Fermi level. Our marks are 25% with nine right signs in ten for each of the first two groups, and 0.5 eV for the third. By those, the first misses. Without GeO₂'s values, whose miss led us to change Ge's PAW file, the first group was 0.29 eV (26.6%) off, and the first misses. 49 more measured values have no calculated one. A measured peak's assignment to a bonding is itself often inferred, and some were measured on another shell, as Ga's and Ge's 3d. Of the shifts in the first two groups, O's 12 were 0.50 eV (32.1%) off. As a test of the frozen core, HSE06's shifts between gas molecules were set against all-electron ΔSCF in PySCF: F 1s was, on average over 9 shifts, 0.05 eV (3%) off, mostly too large; Hf 4f was, on average over 3 shifts, 0.29 eV (21%) too large; O 1s was, on average over 15 shifts, 0.02 eV (1%) off. In r²SCAN, a cell of twice the area moved six shifts in three clean stacks by up to 0.04 eV (4% of a shift of 1 eV), and a 4 × 4 mesh of k-points by up to 0.01. A shift between two layers includes this model's interface dipole. Its error can only be judged from the band offsets, which have the functional's own error too. Over this study's defects the size checks average 0.02, 0.03 and 0.07 eV at charges 0, ±1 and ±2 (about 9, 3 and 6% of the initial-state changes), though far-reaching forms have none. At ±3 and ±4, where few have one, the correction for the defect's images averages 0.4 eV (25%). No higher charge has one, so those are the least sure. ", "notes": ["With the defect in charge +2, the defect has rebonded, and left the site at which it was built; some of its carriers may lie in one of the stack's own traps, and not on the defect.", "An unpaired electron splits the lines of the atoms that it lies on, and the values are of the mean.", "A hole and its periodic images can pull an empty level under the filled ones, and the lowest state then has electrons in that level, which sudden photoemission need not put there. Where that happened or was likely, or the run didn't settle, the value is instead that of the state which direct minimisation reaches from the ground state's orbitals, with no empty bands, of which VASP warns. That is so in r²SCAN and PBEsol for O121 in charge +2.", "No value is given where the hole pulls an empty level under the filled ones, and draws electrons into it, which sudden photoemission need not do. That is so in PBEsol for F262 in charge +1 and O121 in charge +1, and in r²SCAN and PBEsol for F263 in charge +1 and Hf46 in charge +1."], "conventions": "A shift is positive where the binding energy is higher, and counts from a layer's mean line in the clean stack: Hf 4f and O 1s from that of the orthorhombic Hf₀.₅Zr₀.₅O₂. A mean line is that of the layer's regular inner atoms, with their mean initial state and the mean screening of up to three of them. A shift's initial-state part is that of the core's Kohn–Sham level in the ground state, and its final-state part is the rest, which comes from how the hole is screened. Each binding energy is calculated as a difference from the same line in a gas, and put on an absolute scale by the measured F 1s at 694.23 eV in HF (as given in Huang, J. Chem. Theory Comput., 20, 7990, 2024) and O 1s at 539.9 eV in H₂O (as given in Huang, J. Chem. Theory Comput., 20, 7990, 2024). A shift uses no measured value. The valence edge of orthorhombic Hf₀.₅Zr₀.₅O₂ is its bulk's, at the layer's middle in the clean stack, in each functional's own bands, and a crystal's includes spin–orbit coupling. Its distance from this cell's last filled level is our DFT code's, with r²SCAN's for PBEsol. A measurement from the Fermi level is higher by that level's height over the edge. An IAO charge is an atom's charge in our DFT code's intrinsic atomic orbitals, in HSE06, without the hole. Atoms keep their numbers in the clean stack. A depth counts from the plane that divides two layers, which an interface's own atoms can lie on either side of. Interface 1 is orthorhombic Hf₀.₅Zr₀.₅O₂(100) under amorphous SiO₂. Interface 2 is orthorhombic Hf₀.₅Zr₀.₅O₂(100) over amorphous SiO₂. Added atoms follow the last. A change is an atom's binding energy with the defect, less its own in the clean stack. Places in Å count from the defect's centre, with z across the layers.", "mean_lines_of_the_clean_stack": [{"line": "Hf 4f", "layer": "orthorhombic Hf₀.₅Zr₀.₅O₂", "inner_atoms": 15, "of_which_a_hole_counts_in_the_mean": 3, "shift_eV": "the zero", "Hf 4f binding energy from the valence edge of orthorhombic Hf₀.₅Zr₀.₅O₂, less that of gaseous HfF₄ from the vacuum, eV": {"HSE06": -11.66, "r²SCAN": -10.88, "PBEsol": -10.62}, "standard_deviation_of_their_initial_state_shifts_in_PBEsol_eV": 0.1, "slope_of_the_layer's_initial_state_shifts_along_z_in_PBEsol_eV_per_nm": 0.14, "part of the line that is screening by the other layers, in the continuum model, eV": 0.06}, {"line": "O 1s", "layer": "orthorhombic Hf₀.₅Zr₀.₅O₂", "inner_atoms": 46, "of_which_a_hole_counts_in_the_mean": 3, "shift_eV": "the zero", "O 1s binding energy from the valence edge of orthorhombic Hf₀.₅Zr₀.₅O₂, eV": {"HSE06": 527.29, "r²SCAN": 527.99, "PBEsol": 528.4}, "standard_deviation_of_their_initial_state_shifts_in_PBEsol_eV": 0.2, "slope_of_the_layer's_initial_state_shifts_along_z_in_PBEsol_eV_per_nm": 0.14, "part of the line that is screening by the other layers, in the continuum model, eV": 0.05}, {"line": "O 1s", "layer": "amorphous SiO₂", "inner_atoms": 40, "of_which_a_hole_counts_in_the_mean": 3, "shift_eV": {"HSE06": 1.84, "r²SCAN": 1.93, "PBEsol": 1.84}, "O 1s binding energy from the valence edge of orthorhombic Hf₀.₅Zr₀.₅O₂, eV": {"HSE06": 529.13, "r²SCAN": 529.92, "PBEsol": 530.24}, "standard_deviation_of_their_initial_state_shifts_in_PBEsol_eV": 0.16, "slope_of_the_layer's_initial_state_shifts_along_z_in_PBEsol_eV_per_nm": -0.28, "part of the line that is screening by the other layers, in the continuum model, eV": -0.11}], "the_same_atoms_in_the_clean_stack": [{"atom": "Hf46", "place": "1.3 Å into the orthorhombic Hf₀.₅Zr₀.₅O₂ from interface 1", "bonds_angstrom": {"O243": 1.934, "O117": 2.017, "O121": 2.048, "O225": 2.125, "O233": 2.138, "O98": 2.453, "O103": 2.643}, "iao_charge": 1.56, "Hf 4f shift, eV": {"HSE06": -0.11, "r²SCAN": -0.1, "PBEsol": -0.08}, "parts_of_PBEsol's_shift_eV": {"initial_state": -0.25, "final_state": 0.17}}, {"atom": "O121", "place": "1.8 Å into the orthorhombic Hf₀.₅Zr₀.₅O₂ from interface 1", "bonds_angstrom": {"Hf46": 2.048, "Zr41": 2.098, "Hf37": 2.19}, "bond_angles_degrees": [104, 108, 148], "iao_charge": -0.8, "O 1s shift, eV": {"HSE06": -0.02, "r²SCAN": -0.01, "PBEsol": -0.03}, "parts_of_PBEsol's_shift_eV": {"initial_state": -0.12, "final_state": 0.09}}], "with_the_defect": [{"charge": "+2", "net_spin_moment_mu_B": 0, "place": "0.3 Å into the orthorhombic Hf₀.₅Zr₀.₅O₂ from interface 1", "new_bonds_angstrom": {"Zr41–O243": 2.31, "Zr42–F263": 2.08, "Zr44–F262": 2.37, "Hf46–F262": 2.35, "Hf46–F263": 2.09, "O121–O243": 1.46, "Si169–F262": 1.68}, "broken_bonds_angstrom": {"Zr42–O243": 3.37}, "atoms_with_a_hole": [{"atom": "F262", "which": "added", "place": "0.2 Å into the orthorhombic Hf₀.₅Zr₀.₅O₂ from interface 1", "bonds_angstrom": {"Si169": 1.68, "Hf46": 2.346, "Zr44": 2.37}, "bond_angles_degrees": [104, 108, 135], "iao_charge": -0.48, "F 1s binding energy from the valence edge of orthorhombic Hf₀.₅Zr₀.₅O₂, eV": {"HSE06": 685.42, "r²SCAN": 686.16, "PBEsol": 686.21}}, {"atom": "F263", "which": "added", "place": "0.3 Å into the orthorhombic Hf₀.₅Zr₀.₅O₂ from interface 1", "bonds_angstrom": {"Zr42": 2.085, "Hf46": 2.093}, "bond_angles_degrees": [113], "iao_charge": -0.47, "F 1s binding energy from the valence edge of orthorhombic Hf₀.₅Zr₀.₅O₂, eV": {"HSE06": 682.96, "r²SCAN": 683.7, "PBEsol": 683.87}}, {"atom": "Hf46", "which": "bonded to the added F", "place": "1.4 Å into the orthorhombic Hf₀.₅Zr₀.₅O₂ from interface 1", "bonds_angstrom": {"O117": 1.976, "O225": 2.021, "F263": 2.093, "O121": 2.1, "O98": 2.211, "O243": 2.213, "F262": 2.346, "O103": 2.413}, "iao_charge": 1.64, "Hf 4f shift, eV": {"HSE06": 1.41, "r²SCAN": 1.32, "PBEsol": 1.23}, "parts_of_PBEsol's_shift_eV": {"initial_state": 1.09, "final_state": 0.14}, "change_eV": {"HSE06": 1.51, "r²SCAN": 1.42, "PBEsol": 1.3}, "parts_of_PBEsol's_change_eV": {"initial_state": 1.34, "final_state": -0.04}}, {"atom": "O121", "which": "2.5 Å from the defect's centre", "place": "2.1 Å into the orthorhombic Hf₀.₅Zr₀.₅O₂ from interface 1", "bonds_angstrom": {"O243": 1.46, "Hf46": 2.1, "Zr41": 2.206, "Hf37": 2.285}, "iao_charge": -0.41, "O 1s shift, eV": {"HSE06": 3.38, "r²SCAN": 3.3, "PBEsol": 3.18}, "parts_of_PBEsol's_shift_eV": {"initial_state": 2.85, "final_state": 0.33}, "change_eV": {"HSE06": 3.41, "r²SCAN": 3.31, "PBEsol": 3.22}, "parts_of_PBEsol's_change_eV": {"initial_state": 2.97, "final_state": 0.25}}], "near_atoms_angstrom": {"F262": [1.08, 0.72, 0.1], "Hf46": [-0.54, -0.51, -1.07], "O225": [0.3, -1.64, 0.38], "O243": [-1.74, 1.25, -0.48], "O121": [-1.08, 1.4, -1.77], "F263": [-2.15, -1.35, -0.03], "Si169": [1.12, 2.2, 0.88], "O103": [1.32, 0.31, -2.38], "O254": [0.53, 1.83, 2.26], "O214": [0.38, 3.11, -0.18], "Si177": [-0.26, -2.82, 1.37], "Zr44": [3.08, 0.7, -1.18], "O98": [-2.17, -0.87, -2.52], "O242": [2.73, 2.4, 0.63], "O232": [-1.38, -2.59, 2.49], "O134": [-0.69, -3.87, 0.17], "O119": [2.43, 2.64, -2.02], "Zr42": [-3.94, -1.23, -1.09], "O197": [-4.38, 0.37, 0.43], "O130": [-3.49, -3.19, -1.8], "O199": [-3.29, -3.79, 0.79]}, "PBEsol's initial-state changes of the near atoms' lines, with no hole, eV": {"Hf46 4f": 1.34, "O225 1s": 0.59, "O243 1s": 3.06, "O121 1s": 2.97, "Si169 2p": 1.33, "O103 1s": 0.64, "O254 1s": 0.74, "O214 1s": 0.65, "Si177 2p": 0.45, "Zr44 3d": 0.5, "O98 1s": 0.65, "O242 1s": 0.64, "O232 1s": 0.35, "O134 1s": 0.46, "O119 1s": 0.47, "Zr42 3d": 0.81, "O197 1s": 0.56, "O130 1s": 0.41, "O199 1s": 0.35}}, {"charge": "+1", "net_spin_moment_mu_B": 1, "hirshfeld_spins_in_dft's_HSE06": {"O98": 0.31, "O243": 0.62}, "place": "at interface 1", "new_bonds_angstrom": {"Zr44–F262": 2.07, "Hf46–F262": 2.08, "Hf46–F263": 1.93, "Hf50–O92": 2.81, "O135–Si169": 1.64}, "broken_bonds_angstrom": {"Hf46–O98": 3.14, "Hf50–O135": 2.84}, "atoms_with_a_hole": [{"atom": "F262", "which": "added", "place": "0.2 Å into the orthorhombic Hf₀.₅Zr₀.₅O₂ from interface 1", "bonds_angstrom": {"Zr44": 2.067, "Hf46": 2.078}, "bond_angles_degrees": [116], "iao_charge": -0.47, "F 1s binding energy from the valence edge of orthorhombic Hf₀.₅Zr₀.₅O₂, eV": {"HSE06": 682.55, "r²SCAN": 683.3}}, {"atom": "F263", "which": "added", "place": "0.6 Å into the amorphous SiO₂ from interface 1", "bonds_angstrom": {"Hf46": 1.929}, "iao_charge": -0.5, "F 1s binding energy from the valence edge of orthorhombic Hf₀.₅Zr₀.₅O₂, eV": {"HSE06": 680.43}}, {"atom": "Hf46", "which": "bonded to the added F", "place": "1.1 Å into the orthorhombic Hf₀.₅Zr₀.₅O₂ from interface 1", "bonds_angstrom": {"F263": 1.929, "O121": 2.055, "F262": 2.078, "O243": 2.085, "O225": 2.1, "O117": 2.174, "O103": 2.405}, "iao_charge": 1.66, "Hf 4f shift, eV": {"HSE06": 0.27}, "change_eV": {"HSE06": 0.38}}, {"atom": "O121", "which": "2.8 Å from the defect's centre", "place": "2.0 Å into the orthorhombic Hf₀.₅Zr₀.₅O₂ from interface 1", "bonds_angstrom": {"Hf46": 2.055, "Zr41": 2.113, "Hf37": 2.155}, "bond_angles_degrees": [106, 122, 132], "iao_charge": -0.8, "O 1s shift, eV": {"HSE06": 0.19, "r²SCAN": 0.17}, "change_eV": {"HSE06": 0.22, "r²SCAN": 0.19}}], "near_atoms_angstrom": {"F262": [0.96, -0.02, -0.19], "Hf46": [-0.77, -0.73, -1.09], "F263": [-1.54, -0.1, 0.56], "O225": [-0.12, -2.39, 0.01], "O254": [0.23, 1.43, 1.91], "O214": [0.0, 2.67, -0.46], "Si169": [0.81, 2.48, 0.93], "O121": [-1.8, 0.83, -1.96], "O103": [0.89, -0.1, -2.71], "Zr44": [2.59, 0.25, -1.43], "O242": [2.34, 2.06, 0.33], "Si162": [0.13, 0.46, 3.19], "O235": [0.68, -1.04, 2.99], "O243": [-2.5, -1.89, -1.04], "O117": [-0.37, -2.24, -2.6], "O126": [2.58, -1.8, -1.81], "O119": [1.97, 2.16, -2.43], "O210": [-1.43, 0.33, 3.57], "O250": [3.91, -0.22, -0.02], "O241": [-3.45, 2.4, 0.22], "O197": [-4.81, -0.19, 0.1]}, "PBEsol's initial-state changes of the near atoms' lines, with no hole, eV": {"Hf46 4f": 0.16, "O225 1s": 0.19, "O254 1s": 0.06, "O214 1s": 0.38, "Si169 2p": 0.47, "O121 1s": 0.15, "O103 1s": 0.3, "Zr44 3d": 0.24, "O242 1s": 0.02, "Si162 2p": 0.11, "O235 1s": 0.06, "O243 1s": 1.18, "O117 1s": -0.12, "O126 1s": 0.19, "O119 1s": 0.4, "O210 1s": -0.02, "O250 1s": 0.27, "O241 1s": 0.1, "O197 1s": 0.31}}, {"charge": "0", "net_spin_moment_mu_B": 0, "place": "at interface 1", "new_bonds_angstrom": {"Zr44–F262": 2.05, "Hf46–F262": 2.14, "Hf46–F263": 1.92, "Hf50–O92": 2.65, "O135–Si169": 1.63}, "broken_bonds_angstrom": {"Hf46–O98": 3.08, "Hf46–O103": 3.07, "Hf50–O135": 3.06}, "atoms_with_a_hole": [{"atom": "F262", "which": "added", "place": "0.4 Å into the orthorhombic Hf₀.₅Zr₀.₅O₂ from interface 1", "bonds_angstrom": {"Zr44": 2.054, "Hf46": 2.144}, "bond_angles_degrees": [132], "iao_charge": -0.49, "F 1s binding energy from the valence edge of orthorhombic Hf₀.₅Zr₀.₅O₂, eV": {"HSE06": 682.13, "r²SCAN": 682.92, "PBEsol": 683.13}}, {"atom": "F263", "which": "added", "place": "0.7 Å into the amorphous SiO₂ from interface 1", "bonds_angstrom": {"Hf46": 1.917}, "iao_charge": -0.49, "F 1s binding energy from the valence edge of orthorhombic Hf₀.₅Zr₀.₅O₂, eV": {"HSE06": 680.47, "r²SCAN": 681.3, "PBEsol": 681.61}}, {"atom": "Hf46", "which": "bonded to the added F", "place": "0.9 Å into the orthorhombic Hf₀.₅Zr₀.₅O₂ from interface 1", "bonds_angstrom": {"F263": 1.917, "O243": 1.949, "O121": 2.077, "O225": 2.086, "F262": 2.144, "O117": 2.245}, "iao_charge": 1.64, "Hf 4f shift, eV": {"HSE06": -0.15, "r²SCAN": -0.15, "PBEsol": -0.14}, "parts_of_PBEsol's_shift_eV": {"initial_state": -0.5, "final_state": 0.36}, "change_eV": {"HSE06": -0.04, "r²SCAN": -0.05, "PBEsol": -0.06}, "parts_of_PBEsol's_change_eV": {"initial_state": -0.25, "final_state": 0.19}}, {"atom": "O121", "which": "2.7 Å from the defect's centre", "place": "1.9 Å into the orthorhombic Hf₀.₅Zr₀.₅O₂ from interface 1", "bonds_angstrom": {"Hf46": 2.077, "Zr41": 2.122, "Hf37": 2.174}, "bond_angles_degrees": [106, 120, 133], "iao_charge": -0.82, "O 1s shift, eV": {"HSE06": 0.0, "r²SCAN": 0.01, "PBEsol": -0.02}, "parts_of_PBEsol's_shift_eV": {"initial_state": -0.08, "final_state": 0.06}, "change_eV": {"HSE06": 0.02, "r²SCAN": 0.03, "PBEsol": 0.01}, "parts_of_PBEsol's_change_eV": {"initial_state": 0.04, "final_state": -0.03}}], "near_atoms_angstrom": {"F262": [0.88, -0.04, -0.37], "Hf46": [-1.02, -0.91, -0.86], "F263": [-1.54, -0.01, 0.75], "O254": [0.35, 1.31, 1.92], "O225": [0.0, -2.46, 0.1], "O121": [-1.72, 0.73, -1.92], "O214": [0.1, 2.67, -0.4], "Si169": [0.92, 2.4, 0.96], "Zr44": [2.62, 0.16, -1.44], "O103": [1.15, -0.15, -2.89], "O242": [2.42, 1.95, 0.35], "Si162": [0.23, 0.36, 3.21], "O235": [0.77, -1.14, 3.01], "O243": [-2.55, -2.09, -0.62], "O117": [-0.31, -2.23, -2.54], "O126": [2.64, -1.89, -1.83], "O119": [2.07, 2.09, -2.43], "O210": [-1.33, 0.24, 3.6], "O250": [3.91, -0.4, 0.01], "O241": [-3.34, 2.29, 0.22], "O197": [-4.78, -0.26, 0.09]}, "PBEsol's initial-state changes of the near atoms' lines, with no hole, eV": {"Hf46 4f": -0.25, "O254 1s": -0.2, "O225 1s": -0.02, "O121 1s": 0.04, "O214 1s": 0.23, "Si169 2p": 0.19, "Zr44 3d": 0.06, "O103 1s": -0.22, "O242 1s": -0.23, "Si162 2p": -0.06, "O235 1s": -0.09, "O243 1s": -0.18, "O117 1s": -0.37, "O126 1s": -0.01, "O119 1s": 0.2, "O210 1s": -0.16, "O250 1s": -0.01, "O241 1s": -0.05, "O197 1s": 0.07}}], "agreement_of_the_functionals_on_the_changes": {"margin": 0.1, "all methods": {"on_each_atom's_sign": {"agree": 3, "disagree": 0, "too_close_to_tell": 2}, "on_each_pair's_order": {"agree": 9, "disagree": 0, "too_close_to_tell": 1}}, "r²SCAN against HSE06": {"on_each_atom's_sign": {"agree": 3, "disagree": 0, "too_close_to_tell": 2}, "on_each_pair's_order": {"agree": 9, "disagree": 0, "too_close_to_tell": 1}, "mean_difference": -0.044, "mean_absolute_difference_as_percent_of_the_mean_size": 4.6, "mean_absolute_difference_in_changes_between_atoms_as_percent_of_their_mean_size": 3.6}, "PBEsol against HSE06": {"on_each_atom's_sign": {"agree": 2, "disagree": 0, "too_close_to_tell": 2}, "on_each_pair's_order": {"agree": 5, "disagree": 0, "too_close_to_tell": 1}, "mean_difference": -0.107, "mean_absolute_difference_as_percent_of_the_mean_size": 8.6, "mean_absolute_difference_in_changes_between_atoms_as_percent_of_their_mean_size": 6.5}}, "median minutes for one hole on 32 CPUs, with each functional starting from the last one's orbitals": {"PBEsol": 7.4, "r²SCAN": 6.1, "HSE06": 40.4}, "run_times": ["single points of the ground state in VASP, in PBEsol, then r²SCAN, then HSE06, 4 runs (261 to 262 atoms): 3,516 to 9,133 s each on 32 vCPUs (AMD EPYC, Intel Xeon).", "single points with a core hole in VASP, in PBEsol, then r²SCAN, then HSE06, 23 runs (261 to 262 atoms): 2,379 to 15,095 s each on 32 vCPUs (AMD EPYC, Intel Xeon).", "single points with a core hole and no empty bands in VASP, from PBEsol's ground state, in PBEsol, then r²SCAN (262 atoms): 749 s on 32 vCPUs (AMD EPYC)."]}